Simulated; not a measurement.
{"formula": "Ni4Cu4Ga", "space_group": "I4/mmm", "property": "electric field gradients and quadrupole couplings", "method": {"name": "r²SCAN", "program": "our DFT code", "known_error": "In our tests on 74 crystals, none a known magnet or with a U, 83 quadrupole couplings lay typically 10% from the measured ones, but small ones can be far off, and in four salts with nearly degenerate d orbitals Fe's Mössbauer splittings were mostly 1.6 to 3 times too large."}, "notes": ["The gradients are for atoms at rest. Vzz is the tensor's principal value of largest size. A coupling is the size of eQVzz/h, for the isotope's tabulated quadrupole moment Q (Stone, IAEA, INDC(NDS)-0833, 2021).", "The gradient at Ni is less sure than the known error says. In our repeats of gradients over 0.3 × 10²¹ V/m² that passed our other checks, our DFT code's and VASP's sizes differed by over a quarter at 17 of 48 sites of Ni and 12 of 44 of Ir, against 4% of all others.", "The gradients are those of the magnetic state, whose order, uneven filling of the orbitals or slight distortion can give a site a gradient or an asymmetry that the structure's symmetry forbids. Where it makes a site's atoms differ, the largest is given. An NQR line leaves out the hyperfine field of that order, which would split it."], "caution": "Some of these results are doubtful; see the notes after them.", "values": {"sites": {"Ni": {"Vzz_1e21_V_per_m2": 1.51, "asymmetry": 0.26, "isotope": "61Ni", "quadrupole_coupling_size_MHz": 5.92, "highest_NQR_line_MHz": 2.99}, "Cu": {"Vzz_1e21_V_per_m2": -2.08, "asymmetry": 0.72, "Vzz_axis": "at right angles to c", "isotope": "63Cu", "quadrupole_coupling_size_MHz": 11.1, "highest_NQR_line_MHz": 5.98}, "Ga": {"Vzz_1e21_V_per_m2": 2.74, "asymmetry": 0.0, "isotope": "69Ga", "quadrupole_coupling_size_MHz": 11.3, "highest_NQR_line_MHz": 5.67}}}, "structure": {"cell": {"a": 7.449, "c": 3.623}, "sites": [["Ni", "8i", 0.3372, 0, 0], ["Cu", "8h", 0.331, 0.331, 0], ["Ga", "2a", 0, 0, 0]], "relaxed_in": "r²SCAN", "starting_structure": "a calculated one from the Alexandria database"}, "ground_state": {"method": "r²SCAN", "program": "our DFT code", "energy_above_hull_meV_per_atom": 65, "magnetic_order": "antiferromagnetic", "kind_of_order_is_decided_in_this_method": false}, "notes_on_the_results": {"notes": ["By Löwdin's projections, Cu's d orbitals hold 9.74 electrons, and dxy + dx²−y² − (dxz + dyz)/2 − dz² is −0.02, with z along the axis of Vzz. These counts move charge from anions to cations, so they compare only between sites with like neighbours, and to about 0.03 electron. A positive imbalance makes Vzz more positive, but uneven p orbitals, which aren't counted, often outweigh it.", "At Ni and Ga, a coarser mesh of k-points may change the gradient by up to a quarter, or by 0.04 × 10²¹ V/m² where it is small.", "The remaining notes are on the crystal's structure and ground state.", "The magnetic order is undecided, since the lowest states are too close to rank with confidence. Only some starts reach its moments, and DFT often gives such a metal moments that the real one lacks, so this one's may not be real."]}, "run_times": {"this_property": ["Our DFT code, r²SCAN single point with electric field gradients, 2 runs (18 atoms, spin-polarised): 62 s (448 k-points) and 2.0 min (864 k-points) on 16 vCPUs (AMD EPYC).", "Our DFT code, r²SCAN single point (18 atoms, 648 k-points, spin-polarised): 92 s on 16 vCPUs (AMD EPYC).", "Together these used 74 vCPU-minutes."]}}